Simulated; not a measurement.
{"series": "the step X• + H₂ → X–H + H (X is the site's own atom), at the dangling bonds in a stack of SiO₂ on the polar faces of 4H-SiC", "what_changes": "the site", "about": "These values are gathered from the members' own records, and the series may have further members that aren't given here. A pair of members is compared in the methods that have both. The methods disagree on it if two put it in opposite orders, each by more than any stated margin, and it's otherwise too close to tell if one is within that margin. Signs are counted likewise. A percentage is null where the mean size is within the margin. Agreement between methods doesn't show that they're right.", "quantities": [{"quantity": "the barrier from the start, in eV", "methods_and_checks": ["Plane-wave PAW DFT, with waves that fade out about a cutoff of 510 eV and end at 561, the one k-point (¼, ¼, ¼) and 0.01 eV of Gaussian smearing. A learned potential proposed each route, and r²SCAN and HSE06 each relaxed its ends and its elastic band, unless a member's note says otherwise. The other hybrids are single points on HSE06's path, and the other functionals on r²SCAN's. Each member has its own lowest route, so the partner atoms can differ, as well as what the series changes. A route has a start and an end. Each is this route's own local minimum, with the reactants or the products side by side, and their lowest form can lie well under it. A site alone was relaxed once from the clean stack's structure, with no search for lower forms. Against 10 measured activation energies of H₂'s reaction with dangling bonds and of the H's loss, with zero-point terms, HSE06 was 0.35 eV off on average (16% of their size). That missed our marks, but beat predicting no change between like cases. The others' mean misses were: HISS 0.36 eV (17%), r²SCAN 0.39 eV (18%). At the Si and Ge of a channel, its barriers counted from H₂ in the gas were on average 0.33 eV too low (21%), and its energies to free an H atom 0.48 eV too high (18%). Some of the measured barriers count from H₂ dissolved in the oxide, which could move that first error by 0.1 eV (6%) either way. Those are all in Si, SiGe, SiC or SiO₂, and no other material's, passivant's or step's energy was checked."], "members": [{"member": "a dangling bond on C, backed by three Si (a C adatom over a second-layer C), at H182, 0.5 Å into the amorphous SiO₂ from interface 1, the Si face, (0001), of 4H-SiC under SiO₂", "note": "In HSE06 and r²SCAN the H that is given off ends bonded to Si178, and not as a free atom.", "HSE06": 0.54, "HISS": 0.64, "LC-ωPBE": 0.68, "r²SCAN": 0.56, "r²SCAN+rVV10": 0.56, "RPBE": 0.52}, {"member": "a dangling bond on C, backed by three Si, at H184, 0.8 Å into the 4H-SiC from interface 2, the C face, (000-1), of 4H-SiC under SiO₂", "HSE06": 0.65, "HISS": 0.73, "LC-ωPBE": 0.74, "r²SCAN": 0.66, "r²SCAN+rVV10": 0.65, "RPBE": 0.79}, {"member": "a dangling bond on C, backed by three Si, at H185, 0.8 Å into the 4H-SiC from interface 2, the C face, (000-1), of 4H-SiC under SiO₂", "note": "In r²SCAN another route's end, with the products placed otherwise, lies 0.12 eV under this one's, so the barrier from there is that much higher.", "HSE06": 0.04, "HISS": 0.13, "LC-ωPBE": 0.11, "r²SCAN": 0.05, "r²SCAN+rVV10": 0.05, "RPBE": 0.01}, {"member": "a dangling bond on C, backed by three Si, at H186, 0.8 Å into the 4H-SiC from interface 2, the C face, (000-1), of 4H-SiC under SiO₂", "note": "In HSE06 and r²SCAN the start's H₂ is stretched, so it is bound to the site and not free. In HSE06 and r²SCAN the H that is given off ends bonded to Si213, and not as a free atom. In HSE06 the program warned that the band's barrier is doubtful. In HSE06 no point of the path is higher than its start, which stands for the top. In r²SCAN the start lies under 0.03 eV below the top, and so is hardly a minimum.", "HSE06": 0.0, "HISS": 0.0, "LC-ωPBE": 0.0, "r²SCAN": 0.0, "r²SCAN+rVV10": 0.0, "RPBE": 0.0}, {"member": "a dangling bond on C, backed by three Si, at H187, 0.8 Å into the 4H-SiC from interface 2, the C face, (000-1), of 4H-SiC under SiO₂", "note": "In r²SCAN another route's end, with the products placed otherwise, lies 0.22 eV under this one's, so the barrier from there is that much higher.", "HSE06": 0.15, "HISS": 0.25, "LC-ωPBE": 0.2, "r²SCAN": 0.16, "r²SCAN+rVV10": 0.15, "RPBE": 0.12}, {"member": "a dangling bond on Si, backed by three C, at H183, 0.8 Å into the 4H-SiC from interface 1, the Si face, (0001), of 4H-SiC under SiO₂", "note": "In HSE06 and r²SCAN the H that is given off ends bonded to Si178, and not as a free atom.", "HSE06": 0.92, "HISS": 1.04, "LC-ωPBE": 1.07, "r²SCAN": 0.87, "r²SCAN+rVV10": 0.87, "RPBE": 0.88}, {"member": "a dangling bond on Si, backed by three O, at H189, 4.6 Å into the amorphous SiO₂ from interface 1, the Si face, (0001), of 4H-SiC under SiO₂", "HSE06": 0.46, "HISS": 0.48, "LC-ωPBE": 0.52, "r²SCAN": 0.45, "r²SCAN+rVV10": 0.45, "RPBE": 0.57}], "agreement": {"margin": 0.05, "all methods": {"on_each_member's_sign": {"agree": 5, "disagree": 0, "too_close_to_tell": 2}, "on_each_pair's_order": {"agree": 19, "disagree": 0, "too_close_to_tell": 2}}, "HISS against HSE06": {"on_each_member's_sign": {"agree": 5, "disagree": 0, "too_close_to_tell": 2}, "on_each_pair's_order": {"agree": 20, "disagree": 0, "too_close_to_tell": 1}, "mean_difference": 0.0729, "mean_absolute_difference_as_percent_of_the_mean_size": 18.5, "mean_absolute_difference_in_changes_between_members_as_percent_of_their_mean_size": 12.4}, "LC-ωPBE against HSE06": {"on_each_member's_sign": {"agree": 5, "disagree": 0, "too_close_to_tell": 2}, "on_each_pair's_order": {"agree": 20, "disagree": 0, "too_close_to_tell": 1}, "mean_difference": 0.08, "mean_absolute_difference_as_percent_of_the_mean_size": 20.3, "mean_absolute_difference_in_changes_between_members_as_percent_of_their_mean_size": 15.1}, "r²SCAN against HSE06": {"on_each_member's_sign": {"agree": 5, "disagree": 0, "too_close_to_tell": 2}, "on_each_pair's_order": {"agree": 20, "disagree": 0, "too_close_to_tell": 1}, "mean_difference": -0.00143, "mean_absolute_difference_as_percent_of_the_mean_size": 4.0, "mean_absolute_difference_in_changes_between_members_as_percent_of_their_mean_size": 5.9}, "r²SCAN+rVV10 against HSE06": {"on_each_member's_sign": {"agree": 5, "disagree": 0, "too_close_to_tell": 2}, "on_each_pair's_order": {"agree": 20, "disagree": 0, "too_close_to_tell": 1}, "mean_difference": -0.00429, "mean_absolute_difference_as_percent_of_the_mean_size": 3.3, "mean_absolute_difference_in_changes_between_members_as_percent_of_their_mean_size": 5.7}, "RPBE against HSE06": {"on_each_member's_sign": {"agree": 5, "disagree": 0, "too_close_to_tell": 2}, "on_each_pair's_order": {"agree": 19, "disagree": 0, "too_close_to_tell": 2}, "mean_difference": 0.0186, "mean_absolute_difference_as_percent_of_the_mean_size": 13.4, "mean_absolute_difference_in_changes_between_members_as_percent_of_their_mean_size": 19.5}}}, {"quantity": "the reverse barrier, in eV", "methods_and_checks": ["Plane-wave PAW DFT, with waves that fade out about a cutoff of 510 eV and end at 561, the one k-point (¼, ¼, ¼) and 0.01 eV of Gaussian smearing. A learned potential proposed each route, and r²SCAN and HSE06 each relaxed its ends and its elastic band, unless a member's note says otherwise. The other hybrids are single points on HSE06's path, and the other functionals on r²SCAN's. Each member has its own lowest route, so the partner atoms can differ, as well as what the series changes. A route has a start and an end. Each is this route's own local minimum, with the reactants or the products side by side, and their lowest form can lie well under it. A site alone was relaxed once from the clean stack's structure, with no search for lower forms. Against 10 measured activation energies of H₂'s reaction with dangling bonds and of the H's loss, with zero-point terms, HSE06 was 0.35 eV off on average (16% of their size). That missed our marks, but beat predicting no change between like cases. The others' mean misses were: HISS 0.36 eV (17%), r²SCAN 0.39 eV (18%). At the Si and Ge of a channel, its barriers counted from H₂ in the gas were on average 0.33 eV too low (21%), and its energies to free an H atom 0.48 eV too high (18%). Some of the measured barriers count from H₂ dissolved in the oxide, which could move that first error by 0.1 eV (6%) either way. Those are all in Si, SiGe, SiC or SiO₂, and no other material's, passivant's or step's energy was checked."], "members": [{"member": "a dangling bond on C, backed by three Si (a C adatom over a second-layer C), at H182, 0.5 Å into the amorphous SiO₂ from interface 1, the Si face, (0001), of 4H-SiC under SiO₂", "note": "In HSE06 and r²SCAN the H that is given off ends bonded to Si178, and not as a free atom.", "HSE06": 2.71, "HISS": 3.03, "LC-ωPBE": 3.09, "r²SCAN": 2.71, "r²SCAN+rVV10": 2.69, "RPBE": 2.37}, {"member": "a dangling bond on C, backed by three Si, at H184, 0.8 Å into the 4H-SiC from interface 2, the C face, (000-1), of 4H-SiC under SiO₂", "HSE06": 0.55, "HISS": 0.65, "LC-ωPBE": 0.73, "r²SCAN": 0.43, "r²SCAN+rVV10": 0.45, "RPBE": 0.46}, {"member": "a dangling bond on C, backed by three Si, at H185, 0.8 Å into the 4H-SiC from interface 2, the C face, (000-1), of 4H-SiC under SiO₂", "note": "In r²SCAN another route's end, with the products placed otherwise, lies 0.12 eV under this one's, so the barrier from there is that much higher.", "HSE06": 0.19, "HISS": 0.26, "LC-ωPBE": 0.34, "r²SCAN": 0.14, "r²SCAN+rVV10": 0.15, "RPBE": 0.06}, {"member": "a dangling bond on C, backed by three Si, at H186, 0.8 Å into the 4H-SiC from interface 2, the C face, (000-1), of 4H-SiC under SiO₂", "note": "In HSE06 and r²SCAN the start's H₂ is stretched, so it is bound to the site and not free. In HSE06 and r²SCAN the H that is given off ends bonded to Si213, and not as a free atom. In HSE06 the program warned that the band's barrier is doubtful. In HSE06 no point of the path is higher than its start, which stands for the top. In r²SCAN the start lies under 0.03 eV below the top, and so is hardly a minimum.", "HSE06": 0.98, "HISS": 1.1, "LC-ωPBE": 1.13, "r²SCAN": 0.93, "r²SCAN+rVV10": 0.9, "RPBE": 0.91}, {"member": "a dangling bond on C, backed by three Si, at H187, 0.8 Å into the 4H-SiC from interface 2, the C face, (000-1), of 4H-SiC under SiO₂", "note": "In r²SCAN another route's end, with the products placed otherwise, lies 0.22 eV under this one's, so the barrier from there is that much higher.", "HSE06": 0.15, "HISS": 0.25, "LC-ωPBE": 0.28, "r²SCAN": 0.1, "r²SCAN+rVV10": 0.11, "RPBE": 0.01}, {"member": "a dangling bond on Si, backed by three C, at H183, 0.8 Å into the 4H-SiC from interface 1, the Si face, (0001), of 4H-SiC under SiO₂", "note": "In HSE06 and r²SCAN the H that is given off ends bonded to Si178, and not as a free atom.", "HSE06": 2.06, "HISS": 2.45, "LC-ωPBE": 2.48, "r²SCAN": 2.08, "r²SCAN+rVV10": 2.06, "RPBE": 1.67}, {"member": "a dangling bond on Si, backed by three O, at H189, 4.6 Å into the amorphous SiO₂ from interface 1, the Si face, (0001), of 4H-SiC under SiO₂", "HSE06": 0.16, "HISS": 0.26, "LC-ωPBE": 0.28, "r²SCAN": 0.09, "r²SCAN+rVV10": 0.1, "RPBE": 0.05}], "agreement": {"margin": 0.05, "all methods": {"on_each_member's_sign": {"agree": 5, "disagree": 0, "too_close_to_tell": 2}, "on_each_pair's_order": {"agree": 18, "disagree": 0, "too_close_to_tell": 3}}, "HISS against HSE06": {"on_each_member's_sign": {"agree": 7, "disagree": 0}, "on_each_pair's_order": {"agree": 18, "disagree": 0, "too_close_to_tell": 3}, "mean_difference": 0.171, "mean_absolute_difference_as_percent_of_the_mean_size": 17.6, "mean_absolute_difference_in_changes_between_members_as_percent_of_their_mean_size": 11.6}, "LC-ωPBE against HSE06": {"on_each_member's_sign": {"agree": 7, "disagree": 0}, "on_each_pair's_order": {"agree": 18, "disagree": 0, "too_close_to_tell": 3}, "mean_difference": 0.219, "mean_absolute_difference_as_percent_of_the_mean_size": 22.5, "mean_absolute_difference_in_changes_between_members_as_percent_of_their_mean_size": 11.7}, "r²SCAN against HSE06": {"on_each_member's_sign": {"agree": 7, "disagree": 0}, "on_each_pair's_order": {"agree": 18, "disagree": 0, "too_close_to_tell": 3}, "mean_difference": -0.0457, "mean_absolute_difference_as_percent_of_the_mean_size": 5.3, "mean_absolute_difference_in_changes_between_members_as_percent_of_their_mean_size": 4.6}, "r²SCAN+rVV10 against HSE06": {"on_each_member's_sign": {"agree": 7, "disagree": 0}, "on_each_pair's_order": {"agree": 18, "disagree": 0, "too_close_to_tell": 3}, "mean_difference": -0.0486, "mean_absolute_difference_as_percent_of_the_mean_size": 5.0, "mean_absolute_difference_in_changes_between_members_as_percent_of_their_mean_size": 3.6}, "RPBE against HSE06": {"on_each_member's_sign": {"agree": 5, "disagree": 0, "too_close_to_tell": 2}, "on_each_pair's_order": {"agree": 18, "disagree": 0, "too_close_to_tell": 3}, "mean_difference": -0.181, "mean_absolute_difference_as_percent_of_the_mean_size": 18.7, "mean_absolute_difference_in_changes_between_members_as_percent_of_their_mean_size": 12.1}}}, {"quantity": "the reaction energy, in eV", "methods_and_checks": ["Plane-wave PAW DFT, with waves that fade out about a cutoff of 510 eV and end at 561, the one k-point (¼, ¼, ¼) and 0.01 eV of Gaussian smearing. A learned potential proposed each route, and r²SCAN and HSE06 each relaxed its ends and its elastic band, unless a member's note says otherwise. The other hybrids are single points on HSE06's path, and the other functionals on r²SCAN's. Each member has its own lowest route, so the partner atoms can differ, as well as what the series changes. A route has a start and an end. Each is this route's own local minimum, with the reactants or the products side by side, and their lowest form can lie well under it. A site alone was relaxed once from the clean stack's structure, with no search for lower forms. Against 10 measured activation energies of H₂'s reaction with dangling bonds and of the H's loss, with zero-point terms, HSE06 was 0.35 eV off on average (16% of their size). That missed our marks, but beat predicting no change between like cases. The others' mean misses were: HISS 0.36 eV (17%), r²SCAN 0.39 eV (18%). At the Si and Ge of a channel, its barriers counted from H₂ in the gas were on average 0.33 eV too low (21%), and its energies to free an H atom 0.48 eV too high (18%). Some of the measured barriers count from H₂ dissolved in the oxide, which could move that first error by 0.1 eV (6%) either way. Those are all in Si, SiGe, SiC or SiO₂, and no other material's, passivant's or step's energy was checked."], "members": [{"member": "a dangling bond on C, backed by three Si (a C adatom over a second-layer C), at H182, 0.5 Å into the amorphous SiO₂ from interface 1, the Si face, (0001), of 4H-SiC under SiO₂", "note": "In HSE06 and r²SCAN the H that is given off ends bonded to Si178, and not as a free atom.", "HSE06": -2.18, "HISS": -2.39, "LC-ωPBE": -2.41, "r²SCAN": -2.15, "r²SCAN+rVV10": -2.13, "RPBE": -1.85}, {"member": "a dangling bond on C, backed by three Si, at H184, 0.8 Å into the 4H-SiC from interface 2, the C face, (000-1), of 4H-SiC under SiO₂", "HSE06": 0.1, "HISS": 0.08, "LC-ωPBE": 0.0, "r²SCAN": 0.23, "r²SCAN+rVV10": 0.2, "RPBE": 0.33}, {"member": "a dangling bond on C, backed by three Si, at H185, 0.8 Å into the 4H-SiC from interface 2, the C face, (000-1), of 4H-SiC under SiO₂", "note": "In r²SCAN another route's end, with the products placed otherwise, lies 0.12 eV under this one's, so the barrier from there is that much higher.", "HSE06": -0.15, "HISS": -0.13, "LC-ωPBE": -0.23, "r²SCAN": -0.09, "r²SCAN+rVV10": -0.1, "RPBE": -0.04}, {"member": "a dangling bond on C, backed by three Si, at H186, 0.8 Å into the 4H-SiC from interface 2, the C face, (000-1), of 4H-SiC under SiO₂", "note": "In HSE06 and r²SCAN the start's H₂ is stretched, so it is bound to the site and not free. In HSE06 and r²SCAN the H that is given off ends bonded to Si213, and not as a free atom. In HSE06 the program warned that the band's barrier is doubtful. In HSE06 no point of the path is higher than its start, which stands for the top. In r²SCAN the start lies under 0.03 eV below the top, and so is hardly a minimum.", "HSE06": -0.98, "HISS": -1.1, "LC-ωPBE": -1.13, "r²SCAN": -0.92, "r²SCAN+rVV10": -0.9, "RPBE": -0.91}, {"member": "a dangling bond on C, backed by three Si, at H187, 0.8 Å into the 4H-SiC from interface 2, the C face, (000-1), of 4H-SiC under SiO₂", "note": "In r²SCAN another route's end, with the products placed otherwise, lies 0.22 eV under this one's, so the barrier from there is that much higher.", "HSE06": 0.0, "HISS": 0.0, "LC-ωPBE": -0.08, "r²SCAN": 0.06, "r²SCAN+rVV10": 0.04, "RPBE": 0.11}, {"member": "a dangling bond on Si, backed by three C, at H183, 0.8 Å into the 4H-SiC from interface 1, the Si face, (0001), of 4H-SiC under SiO₂", "note": "In HSE06 and r²SCAN the H that is given off ends bonded to Si178, and not as a free atom.", "HSE06": -1.15, "HISS": -1.41, "LC-ωPBE": -1.42, "r²SCAN": -1.21, "r²SCAN+rVV10": -1.19, "RPBE": -0.79}, {"member": "a dangling bond on Si, backed by three O, at H189, 4.6 Å into the amorphous SiO₂ from interface 1, the Si face, (0001), of 4H-SiC under SiO₂", "HSE06": 0.3, "HISS": 0.22, "LC-ωPBE": 0.25, "r²SCAN": 0.36, "r²SCAN+rVV10": 0.35, "RPBE": 0.51}], "agreement": {"margin": 0.05, "all methods": {"on_each_member's_sign": {"agree": 4, "disagree": 1, "too_close_to_tell": 2}, "on_each_pair's_order": {"agree": 20, "disagree": 1}}, "HISS against HSE06": {"on_each_member's_sign": {"agree": 6, "disagree": 0, "too_close_to_tell": 1}, "on_each_pair's_order": {"agree": 21, "disagree": 0}, "mean_difference": -0.0957, "mean_absolute_difference_as_percent_of_the_mean_size": 14.6, "mean_absolute_difference_in_changes_between_members_as_percent_of_their_mean_size": 12.5}, "LC-ωPBE against HSE06": {"on_each_member's_sign": {"agree": 5, "disagree": 0, "too_close_to_tell": 2}, "on_each_pair's_order": {"agree": 21, "disagree": 0}, "mean_difference": -0.137, "mean_absolute_difference_as_percent_of_the_mean_size": 19.8, "mean_absolute_difference_in_changes_between_members_as_percent_of_their_mean_size": 9.4}, "r²SCAN against HSE06": {"on_each_member's_sign": {"agree": 6, "disagree": 0, "too_close_to_tell": 1}, "on_each_pair's_order": {"agree": 21, "disagree": 0}, "mean_difference": 0.0486, "mean_absolute_difference_as_percent_of_the_mean_size": 9.5, "mean_absolute_difference_in_changes_between_members_as_percent_of_their_mean_size": 5.8}, "r²SCAN+rVV10 against HSE06": {"on_each_member's_sign": {"agree": 6, "disagree": 0, "too_close_to_tell": 1}, "on_each_pair's_order": {"agree": 21, "disagree": 0}, "mean_difference": 0.0471, "mean_absolute_difference_as_percent_of_the_mean_size": 8.4, "mean_absolute_difference_in_changes_between_members_as_percent_of_their_mean_size": 4.6}, "RPBE against HSE06": {"on_each_member's_sign": {"agree": 5, "disagree": 0, "too_close_to_tell": 2}, "on_each_pair's_order": {"agree": 20, "disagree": 1}, "mean_difference": 0.203, "mean_absolute_difference_as_percent_of_the_mean_size": 29.2, "mean_absolute_difference_in_changes_between_members_as_percent_of_their_mean_size": 13.1}}}, {"quantity": "the top's height over the separated reactants, with the site neutral, any molecule in the gas and any carrier at the band edge of 4H-SiC, in eV", "methods_and_checks": ["Plane-wave PAW DFT, with waves that fade out about a cutoff of 510 eV and end at 561, the one k-point (¼, ¼, ¼) and 0.01 eV of Gaussian smearing. A learned potential proposed each route, and r²SCAN and HSE06 each relaxed its ends and its elastic band, unless a member's note says otherwise. The other hybrids are single points on HSE06's path, and the other functionals on r²SCAN's. Each member has its own lowest route, so the partner atoms can differ, as well as what the series changes. A route has a start and an end. Each is this route's own local minimum, with the reactants or the products side by side, and their lowest form can lie well under it. A site alone was relaxed once from the clean stack's structure, with no search for lower forms. Against 10 measured activation energies of H₂'s reaction with dangling bonds and of the H's loss, with zero-point terms, HSE06 was 0.35 eV off on average (16% of their size). That missed our marks, but beat predicting no change between like cases. The others' mean misses were: HISS 0.36 eV (17%), r²SCAN 0.39 eV (18%). At the Si and Ge of a channel, its barriers counted from H₂ in the gas were on average 0.33 eV too low (21%), and its energies to free an H atom 0.48 eV too high (18%). Some of the measured barriers count from H₂ dissolved in the oxide, which could move that first error by 0.1 eV (6%) either way. Those are all in Si, SiGe, SiC or SiO₂, and no other material's, passivant's or step's energy was checked."], "members": [{"member": "a dangling bond on C, backed by three Si (a C adatom over a second-layer C), at H182, 0.5 Å into the amorphous SiO₂ from interface 1, the Si face, (0001), of 4H-SiC under SiO₂", "note": "In HSE06 and r²SCAN the H that is given off ends bonded to Si178, and not as a free atom.", "HSE06": 0.65, "HISS": 0.71, "LC-ωPBE": 0.78, "r²SCAN": 0.61, "r²SCAN+rVV10": 0.51, "RPBE": 0.84}, {"member": "a dangling bond on C, backed by three Si, at H184, 0.8 Å into the 4H-SiC from interface 2, the C face, (000-1), of 4H-SiC under SiO₂", "HSE06": 0.7, "HISS": 0.76, "LC-ωPBE": 0.8, "r²SCAN": 0.66, "r²SCAN+rVV10": 0.54, "RPBE": 0.98}, {"member": "a dangling bond on C, backed by three Si, at H185, 0.8 Å into the 4H-SiC from interface 2, the C face, (000-1), of 4H-SiC under SiO₂", "note": "In r²SCAN another route's end, with the products placed otherwise, lies 0.12 eV under this one's, so the barrier from there is that much higher.", "HSE06": 0.72, "HISS": 0.77, "LC-ωPBE": 0.81, "r²SCAN": 0.66, "r²SCAN+rVV10": 0.54, "RPBE": 1.02}, {"member": "a dangling bond on C, backed by three Si, at H186, 0.8 Å into the 4H-SiC from interface 2, the C face, (000-1), of 4H-SiC under SiO₂", "note": "In HSE06 and r²SCAN the start's H₂ is stretched, so it is bound to the site and not free. In HSE06 and r²SCAN the H that is given off ends bonded to Si213, and not as a free atom. In HSE06 the program warned that the band's barrier is doubtful. In HSE06 no point of the path is higher than its start, which stands for the top. In r²SCAN the start lies under 0.03 eV below the top, and so is hardly a minimum.", "HSE06": 1.14, "HISS": 1.13, "LC-ωPBE": 1.19, "r²SCAN": 1.1, "r²SCAN+rVV10": 0.99, "RPBE": 1.52}, {"member": "a dangling bond on C, backed by three Si, at H187, 0.8 Å into the 4H-SiC from interface 2, the C face, (000-1), of 4H-SiC under SiO₂", "note": "In r²SCAN another route's end, with the products placed otherwise, lies 0.22 eV under this one's, so the barrier from there is that much higher.", "HSE06": 0.57, "HISS": 0.62, "LC-ωPBE": 0.64, "r²SCAN": 0.51, "r²SCAN+rVV10": 0.39, "RPBE": 0.87}, {"member": "a dangling bond on Si, backed by three C, at H183, 0.8 Å into the 4H-SiC from interface 1, the Si face, (0001), of 4H-SiC under SiO₂", "note": "In HSE06 and r²SCAN the H that is given off ends bonded to Si178, and not as a free atom.", "HSE06": 1.03, "HISS": 1.12, "LC-ωPBE": 1.18, "r²SCAN": 0.93, "r²SCAN+rVV10": 0.82, "RPBE": 1.22}, {"member": "a dangling bond on Si, backed by three O, at H189, 4.6 Å into the amorphous SiO₂ from interface 1, the Si face, (0001), of 4H-SiC under SiO₂", "HSE06": 0.5, "HISS": 0.5, "LC-ωPBE": 0.58, "r²SCAN": 0.44, "r²SCAN+rVV10": 0.35, "RPBE": 0.72}], "agreement": {"margin": 0.05, "all methods": {"on_each_member's_sign": {"agree": 7, "disagree": 0}, "on_each_pair's_order": {"agree": 15, "disagree": 0, "too_close_to_tell": 6}}, "HISS against HSE06": {"on_each_member's_sign": {"agree": 7, "disagree": 0}, "on_each_pair's_order": {"agree": 18, "disagree": 0, "too_close_to_tell": 3}, "mean_difference": 0.0429, "mean_absolute_difference_as_percent_of_the_mean_size": 6.0, "mean_absolute_difference_in_changes_between_members_as_percent_of_their_mean_size": 14.8}, "LC-ωPBE against HSE06": {"on_each_member's_sign": {"agree": 7, "disagree": 0}, "on_each_pair's_order": {"agree": 17, "disagree": 0, "too_close_to_tell": 4}, "mean_difference": 0.0957, "mean_absolute_difference_as_percent_of_the_mean_size": 12.6, "mean_absolute_difference_in_changes_between_members_as_percent_of_their_mean_size": 15.1}, "r²SCAN against HSE06": {"on_each_member's_sign": {"agree": 7, "disagree": 0}, "on_each_pair's_order": {"agree": 18, "disagree": 0, "too_close_to_tell": 3}, "mean_difference": -0.0571, "mean_absolute_difference_as_percent_of_the_mean_size": 7.5, "mean_absolute_difference_in_changes_between_members_as_percent_of_their_mean_size": 8.2}, "r²SCAN+rVV10 against HSE06": {"on_each_member's_sign": {"agree": 7, "disagree": 0}, "on_each_pair's_order": {"agree": 17, "disagree": 0, "too_close_to_tell": 4}, "mean_difference": -0.167, "mean_absolute_difference_as_percent_of_the_mean_size": 22.0, "mean_absolute_difference_in_changes_between_members_as_percent_of_their_mean_size": 10.3}, "RPBE against HSE06": {"on_each_member's_sign": {"agree": 7, "disagree": 0}, "on_each_pair's_order": {"agree": 18, "disagree": 0, "too_close_to_tell": 3}, "mean_difference": 0.266, "mean_absolute_difference_as_percent_of_the_mean_size": 35.0, "mean_absolute_difference_in_changes_between_members_as_percent_of_their_mean_size": 29.9}}}, {"quantity": "the reaction energy between the separated reactants and products, in eV", "methods_and_checks": ["Plane-wave PAW DFT, with waves that fade out about a cutoff of 510 eV and end at 561, the one k-point (¼, ¼, ¼) and 0.01 eV of Gaussian smearing. A learned potential proposed each route, and r²SCAN and HSE06 each relaxed its ends and its elastic band, unless a member's note says otherwise. The other hybrids are single points on HSE06's path, and the other functionals on r²SCAN's. Each member has its own lowest route, so the partner atoms can differ, as well as what the series changes. A route has a start and an end. Each is this route's own local minimum, with the reactants or the products side by side, and their lowest form can lie well under it. A site alone was relaxed once from the clean stack's structure, with no search for lower forms. Against 10 measured activation energies of H₂'s reaction with dangling bonds and of the H's loss, with zero-point terms, HSE06 was 0.35 eV off on average (16% of their size). That missed our marks, but beat predicting no change between like cases. The others' mean misses were: HISS 0.36 eV (17%), r²SCAN 0.39 eV (18%). At the Si and Ge of a channel, its barriers counted from H₂ in the gas were on average 0.33 eV too low (21%), and its energies to free an H atom 0.48 eV too high (18%). Some of the measured barriers count from H₂ dissolved in the oxide, which could move that first error by 0.1 eV (6%) either way. Those are all in Si, SiGe, SiC or SiO₂, and no other material's, passivant's or step's energy was checked."], "members": [{"member": "a dangling bond on C, backed by three Si (a C adatom over a second-layer C), at H182, 0.5 Å into the amorphous SiO₂ from interface 1, the Si face, (0001), of 4H-SiC under SiO₂", "note": "In HSE06 and r²SCAN the H that is given off ends bonded to Si178, and not as a free atom.", "HSE06": -0.12, "HISS": -0.17, "LC-ωPBE": -0.19, "r²SCAN": 0.09, "r²SCAN+rVV10": 0.05, "RPBE": 0.13}, {"member": "a dangling bond on C, backed by three Si, at H184, 0.8 Å into the 4H-SiC from interface 2, the C face, (000-1), of 4H-SiC under SiO₂", "HSE06": 0.1, "HISS": 0.08, "LC-ωPBE": 0.02, "r²SCAN": 0.29, "r²SCAN+rVV10": 0.25, "RPBE": 0.38}, {"member": "a dangling bond on C, backed by three Si, at H185, 0.8 Å into the 4H-SiC from interface 2, the C face, (000-1), of 4H-SiC under SiO₂", "note": "In r²SCAN another route's end, with the products placed otherwise, lies 0.12 eV under this one's, so the barrier from there is that much higher.", "HSE06": 0.08, "HISS": 0.05, "LC-ωPBE": -0.01, "r²SCAN": 0.26, "r²SCAN+rVV10": 0.21, "RPBE": 0.35}, {"member": "a dangling bond on C, backed by three Si, at H186, 0.8 Å into the 4H-SiC from interface 2, the C face, (000-1), of 4H-SiC under SiO₂", "note": "In HSE06 and r²SCAN the start's H₂ is stretched, so it is bound to the site and not free. In HSE06 and r²SCAN the H that is given off ends bonded to Si213, and not as a free atom. In HSE06 the program warned that the band's barrier is doubtful. In HSE06 no point of the path is higher than its start, which stands for the top. In r²SCAN the start lies under 0.03 eV below the top, and so is hardly a minimum.", "HSE06": 0.19, "HISS": 0.15, "LC-ωPBE": 0.09, "r²SCAN": 0.39, "r²SCAN+rVV10": 0.35, "RPBE": 0.52}, {"member": "a dangling bond on C, backed by three Si, at H187, 0.8 Å into the 4H-SiC from interface 2, the C face, (000-1), of 4H-SiC under SiO₂", "note": "In r²SCAN another route's end, with the products placed otherwise, lies 0.22 eV under this one's, so the barrier from there is that much higher.", "HSE06": 0.07, "HISS": 0.05, "LC-ωPBE": -0.02, "r²SCAN": 0.25, "r²SCAN+rVV10": 0.21, "RPBE": 0.33}, {"member": "a dangling bond on Si, backed by three C, at H183, 0.8 Å into the 4H-SiC from interface 1, the Si face, (0001), of 4H-SiC under SiO₂", "note": "In HSE06 and r²SCAN the H that is given off ends bonded to Si178, and not as a free atom.", "HSE06": 0.91, "HISS": 0.81, "LC-ωPBE": 0.81, "r²SCAN": 1.03, "r²SCAN+rVV10": 1.0, "RPBE": 1.21}, {"member": "a dangling bond on Si, backed by three O, at H189, 4.6 Å into the amorphous SiO₂ from interface 1, the Si face, (0001), of 4H-SiC under SiO₂", "HSE06": 0.29, "HISS": 0.21, "LC-ωPBE": 0.25, "r²SCAN": 0.41, "r²SCAN+rVV10": 0.39, "RPBE": 0.53}], "agreement": {"margin": 0.05, "all methods": {"on_each_member's_sign": {"agree": 3, "disagree": 1, "too_close_to_tell": 3}, "on_each_pair's_order": {"agree": 17, "disagree": 0, "too_close_to_tell": 4}}, "HISS against HSE06": {"on_each_member's_sign": {"agree": 5, "disagree": 0, "too_close_to_tell": 2}, "on_each_pair's_order": {"agree": 18, "disagree": 0, "too_close_to_tell": 3}, "mean_difference": -0.0486, "mean_absolute_difference_as_percent_of_the_mean_size": 19.3, "mean_absolute_difference_in_changes_between_members_as_percent_of_their_mean_size": 10.4}, "LC-ωPBE against HSE06": {"on_each_member's_sign": {"agree": 4, "disagree": 0, "too_close_to_tell": 3}, "on_each_pair's_order": {"agree": 18, "disagree": 0, "too_close_to_tell": 3}, "mean_difference": -0.0814, "mean_absolute_difference_as_percent_of_the_mean_size": 32.4, "mean_absolute_difference_in_changes_between_members_as_percent_of_their_mean_size": 6.9}, "r²SCAN against HSE06": {"on_each_member's_sign": {"agree": 6, "disagree": 1}, "on_each_pair's_order": {"agree": 17, "disagree": 0, "too_close_to_tell": 4}, "mean_difference": 0.171, "mean_absolute_difference_as_percent_of_the_mean_size": 68.2, "mean_absolute_difference_in_changes_between_members_as_percent_of_their_mean_size": 12.1}, "r²SCAN+rVV10 against HSE06": {"on_each_member's_sign": {"agree": 6, "disagree": 0, "too_close_to_tell": 1}, "on_each_pair's_order": {"agree": 17, "disagree": 0, "too_close_to_tell": 4}, "mean_difference": 0.134, "mean_absolute_difference_as_percent_of_the_mean_size": 53.4, "mean_absolute_difference_in_changes_between_members_as_percent_of_their_mean_size": 10.4}, "RPBE against HSE06": {"on_each_member's_sign": {"agree": 6, "disagree": 1}, "on_each_pair's_order": {"agree": 17, "disagree": 0, "too_close_to_tell": 4}, "mean_difference": 0.276, "mean_absolute_difference_as_percent_of_the_mean_size": 109.7, "mean_absolute_difference_in_changes_between_members_as_percent_of_their_mean_size": 10.7}}}]}